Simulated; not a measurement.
{"formula": "Y4MnOS6", "space_group": "P6_3mc", "property": "spontaneous polarisation and its reversal", "method": {"name": "r²SCAN, by the Berry phase along a path from a relaxed non-polar structure, at 0 K", "program": "The DFT code, with our own scripts for that structure, the path, the branch and the barrier", "known_error": "In our tests on 22 ferroelectric phases, the polarisation at 0 K was typically 28% from the one measured at finite temperature and usually too high, by half or more in all five with barriers under 5 meV per atom. At worst it was 6.6 times the measured one in SrBi₂Ta₂O₉ and 3.5 times in Sn₂P₂S₆, or 1.9 and 2.3 times other published values, which we took up only after seeing those misses. No measurement tests the barrier or the field."}, "notes": ["The polarisation by this route is the change from the reference, a non-polar structure halfway to the reversed crystal, on the one branch that the Berry phase follows over 7 points of a path from there to the crystal, which are interpolated and not relaxed. It is the charge that this route carries, and one that moves other atoms, or turns whole molecules, can give another size or the opposite sign.", "The reference was relaxed with its symmetry held, and is given with its own axes, origin and order of sites.", "The shifts of the crystal's sites run from the reference to the crystal, and are measured from the mean of the O atoms.", "The reference is the top of the path. Another route could be easier.", "The ideal field comes from the path's steepest slope of the energy against the polarisation, with the whole crystal turning over at once. Real crystals switch at far lower fields, by moving the walls between domains, if they don't break down first.", "Of six far references that were found, DFT was given only the two that a learned potential, PET-OMat, chose after relaxing each itself. No value here is the potential's.", "References were sought only in the crystal's primitive cell. An antipolar order that needs a larger cell wasn't tried, and could lie far lower, even below the crystal.", "The remaining notes are on the crystal's structure and ground state.", "r²SCAN can choose the wrong magnetic order, or give one to a crystal that really has none."], "caution": "Some of these results are doubtful; see the notes after them.", "structure": {"cell": {"a": 9.089, "c": 6.547}, "sites": [["Y", "2b", "1/3", "2/3", 0], ["Y", "6c", 0.2001, 0.7999, 0.4685], ["Mn", "2a", 0, 0, 0.2978], ["O", "2b", "1/3", "2/3", 0.3418], ["S", "6c", 0.1274, 0.8726, 0.0728], ["S", "6c", 0.4663, 0.5337, 0.745]], "relaxed_in": "r²SCAN", "starting_structure": "a guess, made by putting other elements into another crystal's structure, and relaxing or resizing it with learned potentials"}, "values": {"spontaneous_polarisation_μC_per_cm2": null, "switching_barrier_upper_bound_meV_per_atom": 202, "polar_well_depth_upper_bound_meV_per_atom": 202, "ideal_switching_field_upper_bound_MV_per_cm": 172, "polarisation_by_this_route_μC_per_cm2": 16.6, "its_components_along_the_axes_μC_per_cm2": {"c": -16.6}, "quanta_between_branches_μC_per_cm2": {"c": 22.4}, "shifts_along_the_polarisation_Å": {"Y1": -1.04, "Y2": -0.83, "Mn": -1.35, "O": 0.0, "S1": -1.51, "S2": -1.0}, "reference_band_gap_eV": 0.7, "reference_energy_above_the_crystal_meV_per_atom": 202, "reference_structure": {"space_group": "P6_3/mmc", "cell": {"a": 8.941, "c": 6.831}, "sites": [["Y", "2c", "1/3", "2/3", 0.25], ["Y", "6h", 0.8021, 0.6042, 0.25], ["Mn", "2a", 0, 0, 0], ["O", "2d", "1/3", "2/3", 0.75], ["S", "6g", 0.5, 0, 0], ["S", "6h", 0.1277, 0.2554, 0.25]]}}, "ground_state": {"method": "r²SCAN", "program": "dft", "energy_above_hull_meV_per_atom": 53, "magnetic_order": "antiferromagnetic"}, "notes_on_the_results": {"notes": ["The polarisation is given as this route's and not as the crystal's, since the route carries so little charge for its barrier that a field is unlikely to drive it.", "The path has a gap at every point that was calculated.", "The search went on to far references, which take a large shear, or a shift of over 1.2 Å for some atom or 0.56 Å as a root mean square. Their paths' values are printed only for comparison, since a real crystal may well not switch by so long a route.", "A far one, in space group P6_3/mmc, lies 304 meV per atom above the crystal. Its unrelaxed path's barrier is 304 meV per atom, and it carries 39.0 μC/cm².", "A far one, in space group C2/c, lies 221 meV per atom above the crystal. Its unrelaxed path's barrier is 963 meV per atom, and it carries 16.6 μC/cm².", "The remaining notes are on the crystal's structure and ground state.", "Without a U, the gap in r²SCAN of a compound with moments on an open d shell can be several times too narrow."]}, "run_times": {"this_property": ["r²SCAN relaxation, 6 runs (24 atoms, spin-polarised): from 17 s (80 k-points, 2 steps) to 72 s (24 k-points, 18 steps) on 16 vCPUs (AMD EPYC), summing to 3.0 min.", "r²SCAN single point, 3 runs (24 atoms, spin-polarised): from 19 s (96 k-points) to 40 s (72 k-points) on 16 vCPUs (AMD EPYC), summing to 81 s.", "r²SCAN single point with band energies, 7 runs (24 atoms, spin-polarised): from 16 s (96 k-points, bands at 3 k-points) to 95 s (72 k-points, bands at 64 k-points) on 16 vCPUs (AMD EPYC), summing to 5.4 min.", "r²SCAN single point with Berry-phase polarisation, 14 runs (24 atoms, 45 k-points, spin-polarised): 38 to 60 s each on 4 vCPUs (AMD EPYC), summing to 12 min.", "r²SCAN single point with Berry-phase polarisation, 23 runs (24 atoms, spin-polarised): from 14 s to 81 s (both of those: 4×4×4 k-mesh) on 16 vCPUs, summing to 16 min.", "The learned potential PET-OMat, screening of polarisation-switching paths (24 atoms, 6 paths): 43 s on 4 vCPUs (AMD EPYC).", "Together these used 7.7 vCPU-hours."]}}